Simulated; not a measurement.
{"material": "amorphous Al₆₇Zr₂₇Nb₆ oxide", "nominal_atomic_percent": {"Al": 24.86, "Nb": 2.23, "O": 62.89, "Zr": 10.02}, "how_its_cells_were_made": "The learned potential PET-MAD-S 1.6 cooled 6 melts of about 100 atoms (starting temperature 3600 to 3800 K) at 79 to 84 K/ps, with its pressure corrected to DFT's, to 45% of their starting temperature, and then to 300 K in a few ps. VASP, in r²SCAN+rVV10 without spin, then relaxed each glass's atoms and volume at 0 K. Springs kept the hot anions from pairing. So fast a quench leaves more disorder than a real glass has, and the composition may really crystallise or unmix.", "cells": 6, "density": {"method": "The volume that VASP's r²SCAN+rVV10 gave after the learned potential's quench.", "known_error": "It was 4% from the measured density (root mean square) in 45 oxide glasses and dense films.", "g_per_cm3": 4.09}, "thermal_conductivity": {"method": "Calculated by the harmonic theory of Allen and Feldman, in r²SCAN+rVV10 without spin, by our plane-wave PAW DFT code. That relaxed each cell's atoms again at its volume, to 0.003 eV/Å, and found its force constants by perturbation theory, at 500 eV and Γ. They were interpolated to 4×4×4 wavevectors, with the long-ranged forces of the Born charges. A mode's diffusivity sums its couplings to the others by the heat flux, and we gave that sum's delta function a Gaussian's standard deviation of 1.4 to 1.5 meV, which is four spacings of the lower half of the modes. The modes have Bose–Einstein statistics, and the structure is frozen at every temperature. Anharmonicity, the long free paths of sound waves, any electrons' heat and a film's interfaces are left out.", "known_error": "It usually reads low, and it failed its check on films. For about 55 bulk oxide glasses at room temperature, it gave a median 0.8 of the measured value, and 0.65 to 1.1 for eight in ten. About a quarter of those were measured as diffusivities, which we multiplied by our own heat capacities. For 19 oxide and nitride films the median was 0.8 too, but that range was 0.5 to 1.6, and it predicted the changes between one laboratory's films no better than assuming none. In–Zn and In–Ga–Zn oxides read 0.45 to 0.75, and no oxide of Hf or Zr could be checked. Other temperatures are nearly unchecked, and the cold values can be much lower still, as Si₃N₄'s was at 100 K.", "numerical_tests": "In tests on three to fourteen oxide cells each, other k-points, a higher cutoff or HSE06 moved the value at 300 K by under 2%. Twice the atoms moved Al₂O₃'s by 2%, and SiO₂'s by −1 ± 8%. VASP's force constants, with our own sum, agreed within 3% in two cells.", "at_300_k_w_per_m_k": 1.18, "its_standard_error_over_the_cells": 0.03, "by_cell_at_300_k_w_per_m_k": {"1": 1.21, "2": 1.07, "3": 1.15, "4": 1.26, "5": 1.24, "6": 1.13}, "thermal_diffusivity_at_300_k_mm2_per_s": 0.472, "by_temperature_w_per_m_k": {"100 K": 0.482, "150 K": 0.735, "200 K": 0.929, "250 K": 1.07, "300 K": 1.18, "400 K": 1.31, "500 K": 1.39, "600 K": 1.44}}, "minimum_thermal_conductivity": {"method": "Cahill and Pohl's formula, for comparison, with the speeds of sound from Voigt's averages of VASP's r²SCAN+rVV10 elastic constants. For those a learned potential proposed how the ions follow a strain.", "known_error": "For about 75 oxides and nitrides, the value at 300 K was a median 1.0 times the measured one, and 0.7 to 1.6 for eight in ten. Such cells' Young's moduli average about a fifth under the measured ones, so the speeds are probably a tenth low.", "longitudinal_and_transverse_speeds_km_per_s": [7.11, 3.73], "at_300_k_w_per_m_k": 1.3, "at_high_temperature_w_per_m_k": 1.6}, "thermodynamics": {"method": "Our harmonic sums over the same r²SCAN+rVV10 modes of our DFT code, at constant volume.", "known_error": "They weren't checked against measurements. They leave out anharmonicity, expansion, the glass transition and the configurational entropy.", "heat_capacity_j_per_g_k": {"100 K": 0.194, "150 K": 0.329, "200 K": 0.445, "250 K": 0.538, "300 K": 0.609, "400 K": 0.705, "500 K": 0.762, "600 K": 0.797}, "vibrational_entropy_at_300_k_j_per_k_and_mole_of_atoms": 15.0, "zero_point_energy_mev_per_atom": 83.1}, "vibrations": {"method": "Our sums over the same harmonic r²SCAN+rVV10 modes and Allen–Feldman diffusivities of our DFT code, with the cells pooled. A participation ratio is 1 where all atoms share a mode's energy equally.", "known_error": "They weren't checked against measurements. In four cells of various glasses, VASP's wavenumbers agreed within about 5 cm⁻¹ (root mean square). So small a cell describes the lowest band poorly, and overstates a localised mode's participation ratio.", "columns": ["per cent of the modes", "their mean diffusivity in mm²/s", "per cent of the conductivity at 300 K", "their mean participation ratio at Γ", "per cent of the infrared intensity at Γ, by the Born charges of every cell"], "by_wavenumber_per_cm": {"0 to 100": [3.6, 0.997, 11.2, 0.24, 0.7], "100 to 200": [12.7, 0.604, 22.7, 0.35, 3.1], "200 to 300": [15.5, 0.498, 21.3, 0.46, 7.9], "300 to 400": [15.0, 0.448, 16.7, 0.47, 15.3], "400 to 500": [14.0, 0.401, 12.0, 0.44, 18.2], "500 to 600": [12.2, 0.341, 7.5, 0.4, 18.4], "600 to 700": [9.7, 0.293, 4.2, 0.32, 15.2], "700 to 800": [8.3, 0.269, 2.6, 0.27, 11.5], "800 to 900": [6.5, 0.254, 1.5, 0.19, 7.0], "900 to 1000": [2.5, 0.202, 0.4, 0.09, 2.7], "1000 to 1100": [0.1, 0.013, 0.0, 0.02, 0.1]}}, "dielectric_response": {"method": "Perturbation theory in r²SCAN+rVV10 by our DFT code, on a shifted 2×2×2 mesh, with the ions' part from the harmonic modes at Γ. One soft mode can dominate that part in a cell, so these are medians over every cell.", "known_error": "These weren't themselves checked against measurements. In 356 oxide cells both constants were a median 2% above those of a method in VASP, whose static constant erred by about 25% against measured oxides. That one was 1.6 to 1.8 times too high for five of nine films with much La or Zr, and only 0.4 to 0.6 of the four highest measured constants, those of Nb₂O₅, SrTa₂O₆, LaLuO₃ and a bismuth borate.", "electronic_dielectric_constant": 3.6, "static_dielectric_constant": 13.7, "mean_born_charges_e": {"Al": 2.91, "Nb": 5.46, "O": -2.13, "Zr": 4.82}}, "run_times": ["r²SCAN+rVV10 relaxation, perturbation theory with a field and Allen–Feldman sums in our DFT code, 6 runs (97 to 103 atoms): 320 to 488 s each on 16 vCPUs (AMD EPYC)."]}